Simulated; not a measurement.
{"material": "amorphous Ca₀.₉Hf₀.₁O₁.₁ on monolayer WS₂", "family": "amorphous insulators on monolayer channels", "design": {"channel": "WS2", "host": "Ca", "guest": "Hf", "share": 0.1, "nitrogen": 0}, "what": "one periodic stack of amorphous Ca₀.₉Hf₀.₁O₁.₁ and monolayer WS₂, with two interfaces", "formula": "Ca52Hf6W12H8O68S24", "method": "A stack is periodic, with one perfect trigonal prismatic sheet of 12 formula units between the two faces of a film of the insulator. The film was melted and quenched alone by the learned potential PET-MAD, with every mass set to 25 u, and four hydrogens on each face, which extra anions balance (two H₂O in an oxide). Restraints kept it within 21 Å, the anions apart, and each hydrogen on an anion near its face. That potential, with D3's dispersion, laid the sheet on the film and set the stack's height. Then r²SCAN+rVV10 relaxed its atoms for up to about eight steps at Γ, and r²SCAN at one other k-point lined up the sheet and the film's middle by the potentials at their atoms. The insulator's edges are medians over 6 cells of the glass alone, which PET-MAD quenched and r²SCAN relaxed. They are from PBE0 with 1/ε∞ of exact exchange, in one snapshot of PET-MAD's zero-point and 300 K vibrations. The sheet is cut from the 2H crystal, as r²SCAN+rVV10 relaxes that. Its edges are the free sheet's in HSE06, each moved as spin–orbit coupling moves r²SCAN's. The code is our DFT code, but for the crystal, the spin–orbit shifts and the glass's ε∞, which are VASP's.", "check_against_measurements": {"summary": "This method failed its check, against 20 barriers for holes by photoemission on MoS₂ and WS₂ of one or more layers. A change of insulator was 1.31 eV off (root mean square), where 0.5 was allowed and predicting no change gives 1.28. The values were 1.0 eV off, and the worst, one each of TiO₂ and ZnO, 2.5 eV. Three changes of channel on silica were 0.95 eV off, against 0.57. Six conduction edges by internal photoemission were from 0.4 eV too low to 1.4 eV too high. These figures are from before hydrogen was tethered to the anions in the melt. The channel's gap, which the barrier for electrons subtracts, is unchecked, as are the density, the permittivity and the bonds.", "properties": {}}, "caveats": ["The barriers rest on the dipoles of the film's faces, which the potential and the assumed amount of hydrogen set, and the standard errors leave that out. The potential feels no long-range field, and nothing keeps a film unpolarised. So a stack's barriers are for the film's middle, between faces whose own can differ by 2 eV. An insulator that is grown on a sheet may meet it quite differently, and its screening of the sheet's gap isn't included.", "A stack has a gap if r²SCAN gives it over 0.3 eV at its one k-point. The others are averaged in, and the mean is unsound if they are the majority.", "By our own rule, a cell is partly crystallised if its cations' strongest Bragg peak is over half a perfect crystal's. Glassy ones have 0.15 to 0.4 of it, and some lie between.", "The hybrid's gaps of these glasses can miss those of real films by about 2 eV either way. Silica's is 9.9 eV against a measured 8.9 (Afanas'ev and Stesmans, 2000).", "The quick quench leaves defects in some films, such as molecules of water, or silicon with under four anions."], "caution": "Some of these results are doubtful; see the notes after them.", "this_stack": {"electron_barrier_ev": 2.956, "hole_barrier_ev": -0.131, "r2scan_gap_at_one_k_point_ev": 0.553}, "mean_of_all_stacks": {"electron_barrier_ev": 2.823, "hole_barrier_ev": 0.002, "percent_with_a_gap": 93.75}, "partly_crystallised": false, "strongest_bragg_peak_of_the_cations": 0.337, "closest_pair_across_without_hydrogen": {"atoms": "S–O", "angstrom": 2.79}, "hydrogens_on_no_anion": 0, "oxygens_with_two_or_more_hydrogens": 0, "quench_ps": 14.4, "structure_from_learned_potential": {"lattice_angstrom": [[10.97, 0.0, 0.0], [-5.485, 9.5, 0.0], [0.0, 0.0, 25.916]], "sites_fractional": [["W", 0.1335, 0.6572, 0.0555], ["S", 0.8017, 0.3237, 0.9962], ["S", 0.7997, 0.3226, 0.1165], ["W", 0.3009, 0.9885, 0.0564], ["S", 0.9665, 0.6577, 0.9955], ["S", 0.968, 0.6577, 0.116], ["W", 0.1342, 0.156, 0.0573], ["S", 0.7999, 0.8232, 0.9969], ["S", 0.8007, 0.8232, 0.1166], ["W", 0.3002, 0.4888, 0.0553], ["S", 0.9682, 0.1558, 0.9972], ["S", 0.9677, 0.1563, 0.1178], ["W", 0.4663, 0.822, 0.0559], ["S", 0.1302, 0.4864, 0.9967], ["S", 0.1347, 0.4921, 0.115], ["W", 0.4684, 0.3233, 0.056], ["S", 0.1356, 0.9911, 0.997], ["S", 0.135, 0.9893, 0.117], ["W", 0.6333, 0.6555, 0.0564], ["S", 0.2995, 0.321, 0.9957], ["S", 0.3026, 0.3241, 0.1161], ["W", 0.8006, 0.9899, 0.0573], ["S", 0.4676, 0.6554, 0.9953], ["S", 0.4644, 0.655, 0.1154], ["W", 0.634, 0.1555, 0.0561], ["S", 0.3007, 0.8222, 0.9954], ["S", 0.2999, 0.8219, 0.1165], ["W", 0.8007, 0.4903, 0.0564], ["S", 0.4672, 0.1556, 0.9959], ["S", 0.4675, 0.1559, 0.1162], ["W", 0.9677, 0.8239, 0.0565], ["S", 0.6343, 0.4899, 0.9959], ["S", 0.6342, 0.4895, 0.1168], ["W", 0.9664, 0.3215, 0.0572], ["S", 0.6346, 0.9887, 0.9965], ["S", 0.6323, 0.9888, 0.1166], ["Ca", 0.3479, 0.8757, 0.5374], ["Ca", 0.3323, 0.3557, 0.6074], ["Ca", 0.563, 0.7557, 0.6176], ["Ca", 0.3075, 0.4542, 0.8563], ["O", 0.2797, 0.4126, 0.5246], ["Ca", 0.2793, 0.498, 0.7075], ["O", 0.9936, 0.2145, 0.5473], ["O", 0.3694, 0.8236, 0.4466], ["O", 0.9621, 0.8237, 0.798], ["O", 0.7498, 0.9898, 0.6233], ["O", 0.7626, 0.7234, 0.4368], ["O", 0.6262, 0.8724, 0.3478], ["O", 0.3813, 0.2026, 0.5612], ["Ca", 0.1879, 0.1121, 0.3695], ["Ca", 0.3419, 0.0734, 0.6382], ["O", 0.2167, 0.9242, 0.7088], ["O", 0.3364, 0.2934, 0.2932], ["O", 0.6893, 0.3427, 0.2715], ["O", 0.7614, 0.6319, 0.8696], ["Hf", 0.6557, 0.0752, 0.8298], ["O", 0.8165, 0.2284, 0.6799], ["Ca", 0.6901, 0.6563, 0.5245], ["O", 0.6164, 0.542, 0.3306], ["Ca", 0.9488, 0.4553, 0.6517], ["Ca", 0.6107, 0.349, 0.5736], ["O", 0.5801, 0.7859, 0.5234], ["Ca", 0.1054, 0.2441, 0.29], ["Ca", 0.2932, 0.9748, 0.4316], ["O", 0.656, 0.4368, 0.4958], ["O", 0.9812, 0.1209, 0.7301], ["Ca", 0.0634, 0.4245, 0.3844], ["O", 0.0642, 0.8568, 0.3886], ["Ca", 0.1938, 0.5866, 0.2631], ["Ca", 0.6966, 0.4072, 0.8451], ["O", 0.2252, 0.5678, 0.8964], ["Ca", 0.8219, 0.3536, 0.4884], ["Ca", 0.3985, 0.3137, 0.4827], ["O", 0.2617, 0.7644, 0.7923], ["O", 0.1884, 0.1113, 0.4624], ["O", 0.4645, 0.9476, 0.618], ["Ca", 0.0487, 0.704, 0.7462], ["Ca", 0.3832, 0.7634, 0.3603], ["Ca", 0.4354, 0.3632, 0.7767], ["O", 0.7227, 0.9355, 0.8045], ["Ca", 0.1747, 0.1152, 0.7183], ["O", 0.1295, 0.093, 0.6326], ["O", 0.5855, 0.2416, 0.6511], ["Ca", 0.5537, 0.8232, 0.265], ["Ca", 0.9462, 0.8541, 0.6445], ["O", 0.7966, 0.2765, 0.8073], ["Ca", 0.6312, 0.8263, 0.4317], ["Ca", 0.8949, 0.4933, 0.3186], ["Ca", 0.343, 0.9969, 0.7809], ["Ca", 0.97, 0.8956, 0.4597], ["O", 0.6031, 0.6637, 0.2201], ["O", 0.19, 0.884, 0.8854], ["O", 0.5745, 0.5375, 0.6013], ["O", 0.4341, 0.5998, 0.4103], ["O", 0.1907, 0.3225, 0.3777], ["O", 0.4723, 0.8672, 0.8656], ["O", 0.0776, 0.4542, 0.4726], ["O", 0.6661, 0.4577, 0.763], ["O", 0.2549, 0.1433, 0.8039], ["Hf", 0.1114, 0.4374, 0.5532], ["Ca", 0.9979, 0.0708, 0.8174], ["Ca", 0.0148, 0.6956, 0.5608], ["O", 0.7973, 0.1497, 0.8931], ["Ca", 0.9803, 0.3164, 0.7568], ["O", 0.1684, 0.3808, 0.2185], ["Ca", 0.8186, 0.081, 0.35], ["O", 0.8653, 0.4597, 0.4068], ["O", 0.983, 0.9607, 0.8944], ["Ca", 0.3275, 0.1279, 0.8843], ["Ca", 0.3579, 0.6297, 0.4863], ["Ca", 0.4663, 0.7786, 0.7676], ["O", 0.2397, 0.6522, 0.5627], ["O", 0.5648, 0.0281, 0.756], ["O", 0.0919, 0.3105, 0.8285], ["O", 0.9333, 0.4572, 0.5643], ["O", 0.6841, 0.1684, 0.5496], ["O", 0.3696, 0.5655, 0.2976], ["Ca", 0.3953, 0.45, 0.2306], ["O", 0.4533, 0.3222, 0.3974], ["O", 0.9441, 0.3086, 0.3124], ["Hf", 0.655, 0.1109, 0.6215], ["O", 0.4207, 0.7127, 0.6847], ["Ca", 0.6743, 0.5496, 0.6789], ["Ca", 0.7871, 0.0107, 0.5317], ["O", 0.0138, 0.6112, 0.8564], ["O", 0.9232, 0.7011, 0.2887], ["Ca", 0.1647, 0.84, 0.3076], ["O", 0.4403, 0.5686, 0.788], ["Ca", 0.7106, 0.7052, 0.7897], ["O", 0.9135, 0.6368, 0.6591], ["O", 0.3532, 0.3346, 0.6972], ["Ca", 0.1464, 0.03, 0.5498], ["O", 0.7399, 0.7702, 0.7005], ["Ca", 0.984, 0.1753, 0.636], ["O", 0.9813, 0.0325, 0.3236], ["O", 0.7587, 0.0384, 0.2476], ["O", 0.188, 0.8781, 0.5973], ["Hf", 0.4081, 0.4606, 0.3551], ["Ca", 0.0687, 0.6718, 0.4281], ["O", 0.5197, 0.1482, 0.8433], ["O", 0.1387, 0.6315, 0.348], ["O", 0.3374, 0.0258, 0.3498], ["Ca", 0.0793, 0.237, 0.4648], ["O", 0.3451, 0.8089, 0.2711], ["O", 0.0877, 0.5304, 0.7201], ["Ca", 0.6662, 0.2598, 0.7319], ["Hf", 0.2341, 0.7349, 0.8659], ["Ca", 0.7232, 0.5599, 0.2539], ["O", 0.8542, 0.0509, 0.4438], ["Ca", 0.6841, 0.5017, 0.412], ["Ca", 0.9886, 0.3861, 0.8802], ["O", 0.1278, 0.828, 0.4932], ["O", 0.4682, 0.3761, 0.8751], ["Ca", 0.7537, 0.9796, 0.7166], ["O", 0.9004, 0.8428, 0.5532], ["O", 0.1447, 0.4075, 0.6295], ["O", 0.9759, 0.5042, 0.2259], ["Ca", 0.8196, 0.2685, 0.2359], ["Ca", 0.262, 0.7644, 0.653], ["Ca", 0.4953, 0.2342, 0.3201], ["Ca", 0.8524, 0.8006, 0.3456], ["Hf", 0.9629, 0.7683, 0.8683], ["H", 0.6423, 0.7044, 0.1872], ["H", 0.8304, 0.012, 0.2496], ["H", 0.9738, 0.5729, 0.2037], ["H", 0.1218, 0.3741, 0.1866], ["H", 0.7761, 0.0941, 0.9239], ["H", 0.5286, 0.4537, 0.8974], ["H", 0.5142, 0.8267, 0.8873], ["H", 0.9255, 0.968, 0.9206]]}, "structure_after_r2scan": {"lattice_angstrom": [[10.97, 0.0, 0.0], [-5.485, 9.5, 0.0], [0.0, 0.0, 25.916]], "sites_fractional": [["W", 0.1109, 0.6453, 0.0555], ["S", 0.7783, 0.3129, 0.9961], ["S", 0.7771, 0.3115, 0.1172], ["W", 0.2781, 0.9774, 0.0564], ["S", 0.944, 0.646, 0.995], ["S", 0.9457, 0.6464, 0.1167], ["W", 0.112, 0.1446, 0.057], ["S", 0.7771, 0.8119, 0.9961], ["S", 0.7794, 0.8126, 0.1163], ["W", 0.2772, 0.4778, 0.0549], ["S", 0.9465, 0.1451, 0.9967], ["S", 0.9452, 0.1448, 0.1179], ["W", 0.4437, 0.8103, 0.0561], ["S", 0.1075, 0.4755, 0.9956], ["S", 0.1124, 0.4805, 0.1153], ["W", 0.4456, 0.3115, 0.0556], ["S", 0.1134, 0.9799, 0.9961], ["S", 0.1121, 0.9777, 0.1174], ["W", 0.6108, 0.6447, 0.0563], ["S", 0.2772, 0.3096, 0.995], ["S", 0.2804, 0.3131, 0.1161], ["W", 0.778, 0.9789, 0.0569], ["S", 0.4451, 0.6447, 0.9948], ["S", 0.4418, 0.6428, 0.1163], ["W", 0.6111, 0.1444, 0.0563], ["S", 0.2787, 0.8113, 0.9953], ["S", 0.2773, 0.8101, 0.117], ["W", 0.7784, 0.4794, 0.0565], ["S", 0.4447, 0.1439, 0.9954], ["S", 0.4447, 0.1449, 0.1168], ["W", 0.9458, 0.8129, 0.0559], ["S", 0.6124, 0.4792, 0.9956], ["S", 0.6109, 0.4778, 0.1169], ["W", 0.944, 0.3109, 0.057], ["S", 0.6109, 0.9773, 0.9962], ["S", 0.6099, 0.9772, 0.1172], ["Ca", 0.3447, 0.8691, 0.5363], ["Ca", 0.3392, 0.3556, 0.6072], ["Ca", 0.5375, 0.7554, 0.6091], ["Ca", 0.31, 0.4588, 0.8571], ["O", 0.2905, 0.4106, 0.5233], ["Ca", 0.2859, 0.5034, 0.7064], ["O", 0.0023, 0.225, 0.5468], ["O", 0.3582, 0.813, 0.4447], ["O", 0.9615, 0.8186, 0.8009], ["O", 0.7542, 0.9876, 0.6234], ["O", 0.7735, 0.7258, 0.4357], ["O", 0.636, 0.8864, 0.3468], ["O", 0.3899, 0.2031, 0.5611], ["Ca", 0.1991, 0.1169, 0.3693], ["Ca", 0.3478, 0.0717, 0.6369], ["O", 0.2211, 0.926, 0.7084], ["O", 0.3513, 0.3019, 0.2913], ["O", 0.7013, 0.3476, 0.2717], ["O", 0.7554, 0.6282, 0.8733], ["Hf", 0.6572, 0.0758, 0.8304], ["O", 0.8227, 0.2303, 0.6804], ["Ca", 0.6957, 0.6606, 0.5244], ["O", 0.6343, 0.5526, 0.332], ["Ca", 0.9531, 0.4583, 0.6507], ["Ca", 0.6179, 0.3528, 0.575], ["O", 0.5909, 0.793, 0.5188], ["Ca", 0.1159, 0.2484, 0.2902], ["Ca", 0.3004, 0.9778, 0.4309], ["O", 0.6699, 0.4423, 0.4975], ["O", 0.9845, 0.1187, 0.7308], ["Ca", 0.0782, 0.4303, 0.3849], ["O", 0.0753, 0.8589, 0.3871], ["Ca", 0.204, 0.5921, 0.2642], ["Ca", 0.7006, 0.4072, 0.8445], ["O", 0.23, 0.5738, 0.8991], ["Ca", 0.8406, 0.3618, 0.4912], ["Ca", 0.4095, 0.3137, 0.4828], ["O", 0.2557, 0.7663, 0.7958], ["O", 0.1991, 0.1144, 0.4617], ["O", 0.4714, 0.9476, 0.6155], ["Ca", 0.0475, 0.7093, 0.7439], ["Ca", 0.3935, 0.769, 0.3596], ["Ca", 0.4377, 0.3654, 0.7768], ["O", 0.7191, 0.9326, 0.8075], ["Ca", 0.1807, 0.1192, 0.716], ["O", 0.1351, 0.0951, 0.6315], ["O", 0.5884, 0.2389, 0.6515], ["Ca", 0.5657, 0.8294, 0.2645], ["Ca", 0.9386, 0.8581, 0.6445], ["O", 0.8026, 0.2772, 0.8083], ["Ca", 0.6449, 0.8285, 0.4297], ["Ca", 0.904, 0.4939, 0.3211], ["Ca", 0.3456, 0.9975, 0.7797], ["Ca", 0.9798, 0.898, 0.4583], ["O", 0.6083, 0.6634, 0.2179], ["O", 0.1835, 0.8869, 0.8905], ["O", 0.5768, 0.5424, 0.6005], ["O", 0.4468, 0.608, 0.4076], ["O", 0.2036, 0.3274, 0.376], ["O", 0.4697, 0.8751, 0.8685], ["O", 0.0996, 0.467, 0.4728], ["O", 0.6692, 0.4594, 0.7638], ["O", 0.256, 0.1419, 0.8034], ["Hf", 0.1307, 0.4471, 0.554], ["Ca", 0.0087, 0.0701, 0.8165], ["Ca", 0.0062, 0.7024, 0.5619], ["O", 0.794, 0.154, 0.8964], ["Ca", 0.9847, 0.3163, 0.7558], ["O", 0.1732, 0.3849, 0.217], ["Ca", 0.8334, 0.0877, 0.3541], ["O", 0.8794, 0.4632, 0.4082], ["O", 0.9599, 0.9507, 0.8978], ["Ca", 0.3359, 0.1347, 0.882], ["Ca", 0.3671, 0.6287, 0.4834], ["Ca", 0.4619, 0.7792, 0.7697], ["O", 0.2828, 0.6566, 0.5667], ["O", 0.5674, 0.0299, 0.7575], ["O", 0.0955, 0.3093, 0.8294], ["O", 0.9607, 0.4773, 0.564], ["O", 0.7006, 0.1821, 0.5521], ["O", 0.3845, 0.5744, 0.2965], ["Ca", 0.4001, 0.4573, 0.2301], ["O", 0.4646, 0.3273, 0.3965], ["O", 0.9526, 0.3093, 0.3134], ["Hf", 0.6616, 0.1116, 0.6219], ["O", 0.4289, 0.7209, 0.6867], ["Ca", 0.6738, 0.556, 0.6792], ["Ca", 0.7998, 0.0124, 0.5319], ["O", 0.0097, 0.6088, 0.8631], ["O", 0.9362, 0.6977, 0.2839], ["Ca", 0.1755, 0.8442, 0.3072], ["O", 0.4413, 0.5706, 0.7889], ["Ca", 0.7099, 0.7054, 0.791], ["O", 0.9123, 0.639, 0.6565], ["O", 0.3609, 0.3401, 0.6971], ["Ca", 0.1549, 0.0315, 0.5492], ["O", 0.755, 0.7741, 0.7063], ["Ca", 0.9894, 0.1789, 0.6348], ["O", 0.9906, 0.0351, 0.3225], ["O", 0.7693, 0.0388, 0.2391], ["O", 0.193, 0.8746, 0.5966], ["Hf", 0.4226, 0.4668, 0.3543], ["Ca", 0.0881, 0.6761, 0.4298], ["O", 0.5235, 0.1531, 0.8431], ["O", 0.1483, 0.6339, 0.3459], ["O", 0.3494, 0.029, 0.3494], ["Ca", 0.0936, 0.2434, 0.4658], ["O", 0.3551, 0.8146, 0.2681], ["O", 0.0917, 0.5348, 0.7197], ["Ca", 0.6703, 0.2617, 0.7316], ["Hf", 0.2289, 0.7377, 0.8692], ["Ca", 0.7253, 0.5588, 0.2554], ["O", 0.8683, 0.0541, 0.4433], ["Ca", 0.6966, 0.5035, 0.4135], ["Ca", 0.9868, 0.383, 0.8783], ["O", 0.1321, 0.8297, 0.4941], ["O", 0.4705, 0.3807, 0.8755], ["Ca", 0.7534, 0.9752, 0.717], ["O", 0.9052, 0.8513, 0.5521], ["O", 0.1531, 0.4095, 0.6303], ["O", 0.9906, 0.5059, 0.2209], ["Ca", 0.8308, 0.2713, 0.2381], ["Ca", 0.2659, 0.7658, 0.653], ["Ca", 0.5049, 0.2354, 0.3197], ["Ca", 0.8672, 0.801, 0.3438], ["Hf", 0.9572, 0.7656, 0.8713], ["H", 0.6649, 0.7171, 0.189], ["H", 0.8425, 0.0181, 0.2488], ["H", 0.9762, 0.586, 0.223], ["H", 0.1148, 0.3995, 0.1931], ["H", 0.7705, 0.0947, 0.9263], ["H", 0.5425, 0.4693, 0.8902], ["H", 0.5112, 0.8261, 0.8854], ["H", 0.869, 0.9424, 0.9032]]}, "definitions": "The barrier for holes is the channel's valence edge less the insulator's, and that for electrons is the insulator's conduction edge less the channel's. By our own rule, the glass's valence edge passes over one filled level for every 20 anions, which in oxides usually puts it 0.2 to 0.7 eV under the highest, and with nitrogen can put it further. Its conduction edge passes over up to as many empty levels that are spread over fewer than ten atoms.", "notes_on_the_results": {"caveats": ["Half or more of this design's stacks partly crystallised, so its mean barriers aren't those of a wholly amorphous insulator."]}, "run_times": ["r²SCAN and HSE06 on the channel in our DFT code, 2 runs (3 to 12 atoms): 22 to 28 s each on 16 vCPUs (AMD EPYC, Intel Xeon).", "melt, quench and vibrations of the glass with PET-MAD, 6 runs (109 atoms): 2,020 to 2,781 s each on 4 vCPUs (AMD EPYC).", "r²SCAN relaxation of the glass in our DFT code, 6 runs (109 atoms): 121 to 894 s each on 16 vCPUs (AMD EPYC).", "levels of the glass in our DFT code, once with HSE06 and twice with dielectric-dependent PBE0, 6 runs (109 atoms): 330 to 530 s each on 16 vCPUs (AMD EPYC).", "melt and quench of the film with PET-MAD, 16 runs (134 atoms): 1,452 to 2,256 s each on 4 vCPUs (AMD EPYC, Intel Xeon).", "relaxation of the sheet on the film with PET-MAD and D3, 16 runs (170 atoms): 357 to 1,421 s each on 4 vCPUs (AMD EPYC, Intel Xeon).", "r²SCAN+rVV10 relaxation of the stack in our DFT code, 16 runs (170 atoms): 91 to 228 s each on 16 vCPUs (AMD EPYC, Intel Xeon)."]}